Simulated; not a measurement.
{"film": "amorphous In–Ga–Zn oxide (In:Ga:Zn = 4:2:3)", "defect": "one H in an oxygen vacancy", "method": "Plane-wave PAW DFT in VASP 6.6.1, with the potentials In_d, Ga_d_GW, Zn, O and H, at 450 eV, in a periodic amorphous cell of about 72 metal atoms, made self-consistent at the one k-point (¼, ¼, ¼). Each run begins with a rough one in PBEsol, which in a charged cell gives a BRMIX warning, as it starts from neutral atoms. Every run is a single point at a structure that r²SCAN relaxed in our DFT code, in a cell that a learned potential had quenched. A defect's structure is a minimum from a search about one site. It needn't be the lowest there, nor its charge the stable one. The cell has one defect for about 100 O, and a uniform background cancels any charge. Its O are matched to the perfect film's by the least movement, which also names any vacant site, and a distance from the defect is from the nearest of that site and its H. r²SCAN and LAK are meta-GGAs, and HSE06 is a screened hybrid. A shift is a core electron's binding energy, as XPS sees it, less its element's mean in the perfect cell. An initial-state shift has no hole, and is that of the depth of r²SCAN's 1s level, for the metals too. A shift with the hole comes from the cost in total energy of taking an electron from one atom's O 1s, In 3d, Ga 2p or Zn 2p shell and out of the cell, while the valence electrons relax, without spin, and the atoms and the other core electrons are held. That cost less the 1s level's depth is set against its mean over eight O, or two atoms of that metal, drawn at random from the perfect cell, and the difference is added to the initial-state shift. A defect's cell is aligned with the perfect one on the levels of the half of the atoms that lie furthest from the defect. The atoms described are any hydroxyl's O, the nearest metal to any H on metal and, where electrons are trapped, the nearby metal or pair of metals whose spheres gain most s electrons in r²SCAN. Beside an H, those must also match the metals that hold the electrons in our DFT code. If that leaves no O or no metal, the most changed one is added, which is that within 4 Å whose 1s level the defect moves most, up or down. In, Ga and Zn count as bonded to O within 2.65, 2.35 and 2.5 Å, and to H within 2.45, 2.2 and 2.25, and H to O within 1.3.", "film's_making": "The film is modelled by 6 cubic, periodic and stoichiometric cells of 168 atoms, with no surface and no hydrogen of their own. A learned potential cooled each from a melt, at 10 K/ps from 1,900 to 700 K, at no pressure. 2 more of this film's cells were dropped for beginning to crystallise. r²SCAN relaxed the cells to zero pressure, though a cube keeps a shear stress of about 1 GPa, and aged them: it put a vacancy (neutral, and +2) or a proton at each O, or a hydride beside each metal atom, relaxed, undid that and relaxed again, and kept any form that was over 0.04 eV lower with no O–O or metal–metal bond. A wider search can still find lower ones. A sputtered or ALD film isn't made so, and its structure may differ.", "known_errors": "An initial-state shift can have the wrong sign beside a defect: in our first 450 or so defects, r²SCAN's hole added 0.4 to 1.0 eV at a hydroxyl, and took 0.3 to 1.0 eV from a metal with trapped electrons, 0.2 ± 0.1 from a hydride's metal and 0.1 ± 0.2 from an O beside a vacancy. Beside a charged defect that was alone, with no free carriers, the shifts would be roughly 0.2 eV higher for each positive charge and lower for each negative one, which can be 100% of them, and that isn't added. The few drawn atoms leave the zero of the shifts with a hole unsure by about 0.04 eV, or 8% of a shift of 0.5 eV. In five defects' cells, a cutoff of 600 eV or four k-points moved r²SCAN's shifts by at most 0.01 eV, or 2% of their mean size. Between gases, such shifts were within about 5% of those of PySCF with all electrons, though each metal had only two or three gases. No larger cell was tried, and no second code has repeated a film.", "lab_check": "Against hydroxyls' measured O 1s shifts in eight crystalline hydroxides and oxyhydroxides, r²SCAN's were 14% (0.16 eV) off on average, mostly too small, which passes our bar of 25%. LAK's and HSE06's were 12% off. In amorphous InGaZnO₄, ZnGa₂O₄ and ZnAl₂O₄, seven separations of O 1s from a metal's line, less the same in that metal's own oxide, were 92% (0.23 eV) off in r²SCAN, which misses that bar, though the sources themselves scatter by 0.1 to 0.3 eV. The shifts of metal–metal bonds in GaSe and InSe had the right sign and were 33% too small, but are too few for a test. No shift at a vacancy or a hydride was checked.", "series": "XPS shifts: single H atoms in oxygen vacancies in amorphous In–Ga–Zn oxide (In:Ga:Zn = 4:2:3)", "cell": {"name": "cell 1, site 121", "atoms_with_no_defect": "In32 Ga16 Zn24 O96", "side_Å": 12.83, "film's_density_g/cm³": 6.04}, "charge": "+1", "hydrogen_is": "H on metal", "metals_about_the_vacant_site_in_the_perfect_film": "In2Ga2", "atoms_within_4_Å_of_the_defect_or_described_below,_by_their_numbers_in_this_cell,_xyz_in_Å": "the vacant site: 0.19 -0.82 -0.51; H 167: 0.00 0.00 0.00; Ga 46: -1.17 0.12 -1.15; Ga 37: 1.91 0.36 -0.37; O 125: -0.22 -0.73 -2.48; O 165: 1.89 -1.05 0.96; In 17: 0.27 -2.71 -2.08; In 12: 0.25 -2.31 1.52; O 134: -1.46 1.92 -1.00; O 160: -1.53 -1.25 1.73; Zn 66: -0.63 2.46 0.95; O 100: 1.51 1.43 -1.87; O 117: 0.09 -3.67 -0.13; O 123: 2.18 1.64 0.96; O 157: -0.18 1.46 2.55; O 115: -2.81 -0.76 -1.13; Zn 69: 1.13 0.21 -3.43; O 133: 2.29 -3.10 -1.65; In 15: 1.77 0.54 2.77; O 132: 3.47 -0.33 -1.22; O 73: -1.83 -3.26 -2.14; O 97: 0.75 -1.09 3.47; In 29: -3.27 -1.75 0.74; In 20: -1.26 -0.18 3.60; Ga 42: 3.42 -1.82 -2.31; O 116: 0.49 3.87 0.28; Zn 56: 3.53 -2.06 1.21", "atoms": [{"line": "O 1s of atom 125", "is": "the most changed O within 4 Å", "neighbours_(and_how_many_O_each_metal_has)": "Ga at 1.84 Å (3 O), Zn at 1.90 Å (4 O), In at 2.08 Å (5 O)", "from_the_defect_Å": 2.02, "in_the_perfect_film": "Ga at 1.84 Å (4 O), Zn at 1.89 Å (4 O), In at 2.20 Å (6 O)", "moved_from_there_Å": 0.61, "initial-state_shift_in_r²SCAN_eV": 0.16, "of_which_the_change_from_the_perfect_film_eV": 0.57, "shift_with_the_hole_eV": {"r²SCAN": 0.32, "LAK": 0.34, "HSE06": 0.33}}, {"line": "Ga 2p of atom 46", "is": "the nearest metal to an H on metal", "neighbours": "O at 1.83, 1.84 and 1.87 Å; H at 1.64 Å; nearest metal Ga at 3.18 Å", "from_the_defect_Å": 1.64, "in_the_perfect_film": "O at 1.84, 1.84, 1.86 and 1.89 Å; nearest metal In at 2.99 Å", "moved_from_there_Å": 0.28, "initial-state_shift_in_r²SCAN_eV": 0.41, "of_which_the_change_from_the_perfect_film_eV": 0.28, "shift_with_the_hole_eV": {"r²SCAN": 0.23, "LAK": 0.23, "HSE06": 0.24}}], "other_atoms_within_4_Å": {"columns": "the atom (and its neighbours), its distance from the defect in Å, its initial-state shift in r²SCAN, and the change in that from the perfect film, in eV", "rows": ["Ga 37 (4 O and 1 H, was 5 O) 1.98 0.60 0.33", "O 165 (In2GaZn) 2.26 0.60 0.47", "In 17 (5 O, was 6 O) 2.46 -0.13 0.03", "In 12 (5 O) 2.52 0.27 0.20", "O 134 (InGaZn2) 2.61 0.30 -0.16", "O 160 (In3) 2.62 0.00 0.08", "Zn 66 (4 O) 2.71 0.33 -0.02", "O 100 (InGaZn) 2.80 0.03 0.31", "O 117 (In3Zn) 2.88 0.32 0.40", "O 123 (InGa2) 2.89 0.23 0.13", "O 157 (In2Zn2) 2.95 0.06 0.02", "O 115 (InGa2Zn) 3.07 0.43 0.00", "Zn 69 (4 O) 3.23 0.31 0.36", "O 133 (In2Ga) 3.31 -0.16 0.28", "In 15 (6 O) 3.33 0.42 0.40", "O 132 (InGa2) 3.39 0.53 0.04", "O 73 (InGaZn2) 3.56 -0.05 0.09", "O 97 (In4, was In3Zn) 3.71 0.01 0.35", "In 29 (5 O) 3.79 -0.23 -0.12", "In 20 (6 O) 3.81 -0.04 0.07", "Ga 42 (4 O) 3.83 0.03 0.24", "O 116 (InGaZn) 3.91 -0.12 0.01", "Zn 56 (4 O) 3.96 0.11 0.29"]}, "initial-state_shifts_in_r²SCAN_of_the_cell's_95_O": {"mean_change_from_the_perfect_film_of_the_14_within_4_Å_eV": 0.18, "greatest_eV": {"here": 0.7, "at_the_same_sites_in_the_perfect_film": 0.69}, "number_over_+0.8_eV": {"here": 0, "at_the_same_sites_in_the_perfect_film": 0}}, "rough_addition_to_the_shifts_beside_the_defect_if_it_were_alone,_with_no_background_or_free_carriers,_as_a_point_charge_in_the_film's_calculated_static_permittivity_eV": 0.2, "mean_seconds_for_one_hole_on_16_vCPUs,_with_the_last_two_starting_from_r²SCAN's_orbitals": {"the start in PBEsol": 332, "r²SCAN": 516, "LAK": 554, "HSE06": 3084}, "run_times": ["r²SCAN ground state, with core levels and field gradients, in VASP, 2 runs (168 atoms): 425 to 902 s each on 16 vCPUs (AMD EPYC, Intel Xeon).", "single points with a core hole in r²SCAN, then LAK, then HSE06, in VASP, 2 runs (168 atoms): 4,304 to 4,673 s each on 16 vCPUs (AMD EPYC, Intel Xeon).", "LAK ground state, with core levels and field gradients, in VASP (168 atoms): 849 s on 16 vCPUs (AMD EPYC).", "HSE06 ground state, with core levels and field gradients, in VASP (168 atoms): 3,234 s on 16 vCPUs (AMD EPYC)."]}